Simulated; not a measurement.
{"formula": "SnB2O3F2", "space_group": "P31m", "property": "Mössbauer parameters", "of": {"nucleus": "119Sn"}, "method": {"name": "r²SCAN", "program": "dft", "known_error": "In our tests its isomer shifts missed 27 measured ones by 0.12 mm/s on average, and its splittings were typically a quarter off, and too large for tin(II)."}, "notes": ["The parameters are for atoms at rest. The splitting has the sign of eQVzz, for the excited nucleus's tabulated quadrupole moment Q of −132 mb (Stone, IAEA, INDC(NDS)-0833, 2021).", "The isomer shift is against CaSnO₃ or SnO₂, from the density at the nucleus by a straight line that is fitted to measured shifts. How well it ranks similar crystals hasn't been tested.", "Spin–orbit coupling is left out, which can move the gradients at and beside Sn. In our tests it moved some heavy elements' by next to nothing, and Bi's in Bi₂Se₃ by over half.", "The remaining notes are on the crystal's structure and ground state.", "The gap in r²SCAN is typically 20 to 30% too narrow, by our tests."], "values": {"sites": {"Sn": {"isomer_shift_mm_per_s": 4.06, "quadrupole_splitting_mm_per_s": 1.44, "Vzz_1e21_V_per_m2": -17.4, "asymmetry": 0, "Vzz_axis": "along c"}}}, "structure": {"cell": {"a": 4.509, "c": 4.78}, "sites": [["Sn", "1a", 0, 0, 0], ["B", "2b", "1/3", "2/3", 0.3987], ["O", "3c", 0.3941, 0, 0.2948], ["F", "2b", "1/3", "2/3", 0.6945]], "relaxed_in": "r²SCAN", "starting_structure": "a calculated one from the Open Quantum Materials Database"}, "ground_state": {"method": "r²SCAN", "program": "dft", "energy_above_hull_meV_per_atom": 0, "magnetic_order": "none"}, "notes_on_the_results": {"notes": ["By Löwdin's projections, Sn's valence shell holds 1.84 s and 1.06 p electrons, of which the p orbital along the axis of Vzz holds 0.48 electrons, and the two across it 0.29 each on average. These counts move charge from anions to cations, so they compare only between sites with like neighbours, and to about 0.03 electron. So small an imbalance says little about the gradient. In a few test crystals an s electron was worth about +3.6 mm/s of shift, and a p electron −0.4."]}, "run_times": {"this_property": ["r²SCAN single point with electric field gradients (8 atoms, 8×8×8 k-mesh): 8 s on 4 vCPUs (Intel Xeon).", "r²SCAN single point (8 atoms, 8×8×8 k-mesh): 7 s on 4 vCPUs (AMD EPYC).", "Together these used 60 vCPU-seconds."]}}